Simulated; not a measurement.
{"series": "Loss of NMe2 from Zn(NMe2)Z as a radical, in the gas", "what_changes": "the ligand Z, which stays", "about": "These values are gathered from the members' own records, and the series may have further members that aren't given here. A pair of members is compared in the methods that have both. The methods disagree on it if two put it in opposite orders, each by more than any stated margin, and it's otherwise too close to tell if one is within that margin. Signs are counted likewise. A percentage is null where the mean size is within the margin. Agreement between methods doesn't show that they're right.", "quantities": [{"quantity": "the reaction's enthalpy at 298 K, in kJ/mol", "methods_and_checks": ["Single points, in Gaussian bases, on PBE0-D3(BJ) structures, with shared vibrational and spin–orbit terms. CCSD(T) is in a triple-zeta basis, with MP2's correction to quadruple zeta. A member may never have been made. The check that follows covers only the members that are marked as within it. On 36 measured main-group bond enthalpies (nearly all to H, halogens or alkyls, and none of them to Ga or In), ωB97M-V is off by a mean of 10 kJ/mol (3.1%), and passes the marks that were set beforehand."], "members": [{"member": "ZnH(NMe2) (Z = H)", "ωB97M-V": 289.9, "PBE0-D3(BJ)": 274.8, "r²SCAN-D4": 270.5, "ωB97M(2)": 301.7, "CCSD(T)": 312.4}, {"member": "ZnMe(NMe2) (Z = Me)", "ωB97M-V": 288.1, "PBE0-D3(BJ)": 273.2, "r²SCAN-D4": 268.3, "ωB97M(2)": 300.2, "CCSD(T)": 308.8}, {"member": "ZnCl(NMe2) (Z = Cl)", "ωB97M-V": 275.1, "PBE0-D3(BJ)": 260.2, "r²SCAN-D4": 254.6, "ωB97M(2)": 285.7, "CCSD(T)": 297.4}, {"member": "Zn(NH2)(NMe2) (Z = NH2, amido)", "ωB97M-V": 289.2, "PBE0-D3(BJ)": 273.5, "r²SCAN-D4": 266.6, "ωB97M(2)": 299.6, "CCSD(T)": 310.4}, {"member": "Zn(NMe2)2 (Z = NMe2, dimethylamido)", "ωB97M-V": 289.2, "PBE0-D3(BJ)": 271.9, "r²SCAN-D4": 262.4, "ωB97M(2)": 299.4, "CCSD(T)": 308.7}, {"member": "Zn(NMe2)(OH) (Z = OH, hydroxo)", "ωB97M-V": 279.9, "PBE0-D3(BJ)": 265.3, "r²SCAN-D4": 259.0, "ωB97M(2)": 289.3, "CCSD(T)": 300.5}, {"member": "Zn(NMe2)(OiPr) (Z = OiPr, isopropoxo)", "ωB97M-V": 280.6, "PBE0-D3(BJ)": 265.0, "r²SCAN-D4": 257.2, "ωB97M(2)": 289.4, "CCSD(T)": 298.7}], "agreement": {"margin": 4.0, "all methods": {"on_each_member's_sign": {"agree": 7, "disagree": 0}, "on_each_pair's_order": {"agree": 11, "disagree": 0, "too_close_to_tell": 10}}, "PBE0-D3(BJ) against ωB97M-V": {"on_each_member's_sign": {"agree": 7, "disagree": 0}, "on_each_pair's_order": {"agree": 14, "disagree": 0, "too_close_to_tell": 7}, "mean_difference": -15.4, "mean_absolute_difference_as_percent_of_the_mean_size": 5.4, "mean_absolute_difference_in_changes_between_members_as_percent_of_their_mean_size": 14.5}, "r²SCAN-D4 against ωB97M-V": {"on_each_member's_sign": {"agree": 7, "disagree": 0}, "on_each_pair's_order": {"agree": 12, "disagree": 0, "too_close_to_tell": 9}, "mean_difference": -21.9, "mean_absolute_difference_as_percent_of_the_mean_size": 7.7, "mean_absolute_difference_in_changes_between_members_as_percent_of_their_mean_size": 44.0}, "ωB97M(2) against ωB97M-V": {"on_each_member's_sign": {"agree": 7, "disagree": 0}, "on_each_pair's_order": {"agree": 12, "disagree": 0, "too_close_to_tell": 9}, "mean_difference": 10.5, "mean_absolute_difference_as_percent_of_the_mean_size": 3.7, "mean_absolute_difference_in_changes_between_members_as_percent_of_their_mean_size": 21.1}, "CCSD(T) against ωB97M-V": {"on_each_member's_sign": {"agree": 7, "disagree": 0}, "on_each_pair's_order": {"agree": 12, "disagree": 0, "too_close_to_tell": 9}, "mean_difference": 20.7, "mean_absolute_difference_as_percent_of_the_mean_size": 7.3, "mean_absolute_difference_in_changes_between_members_as_percent_of_their_mean_size": 27.1}}}, {"quantity": "the length of the bond that breaks, in Å", "methods_and_checks": ["Relaxed in PBE0-D3(BJ), in the DFT code. On 33 measured gas-phase bond lengths, PBE0-D3(BJ) is off by a mean of 0.009 Å (0.5%), and passes the marks that were set beforehand."], "members": [{"member": "ZnH(NMe2) (Z = H)", "PBE0-D3(BJ)": 1.802}, {"member": "ZnMe(NMe2) (Z = Me)", "PBE0-D3(BJ)": 1.806}, {"member": "ZnCl(NMe2) (Z = Cl)", "PBE0-D3(BJ)": 1.789}, {"member": "Zn(NH2)(NMe2) (Z = NH2, amido)", "PBE0-D3(BJ)": 1.791}, {"member": "Zn(NMe2)2 (Z = NMe2, dimethylamido)", "PBE0-D3(BJ)": 1.789}, {"member": "Zn(NMe2)(OH) (Z = OH, hydroxo)", "PBE0-D3(BJ)": 1.787}, {"member": "Zn(NMe2)(OiPr) (Z = OiPr, isopropoxo)", "PBE0-D3(BJ)": 1.787}]}]}